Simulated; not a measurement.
{"formula": "Ti3SiC2", "space_group": "P6_3/mmc", "property": "dilute substitutional solute", "of": {"solute": "Au"}, "method": {"name": "r²SCAN supercell, relaxed in a fixed cell and corrected for its strain", "program": "dft", "known_error": "In pure non-magnetic metals, plain r²SCAN missed 22 measured heats of solution by 0.13 eV on average and up to 0.5, 32 changes of volume by 0.6 Å³ and up to 3.8, with transition metals' the worst, and 18 bindings with a vacancy by 0.07 eV and up to 0.2, and all three heats at saturation were 0.3 to 0.7 eV too high; no compound was checked."}, "notes": ["One atom of Au took the place of one of Si or Ti or C in a supercell of 108 atoms that repeats every 9.2 Å, and the atoms were relaxed in the fixed cell. Each of four unlike sites was calculated.", "No site between the atoms was calculated. Each relaxation kept its starting symmetry, so a lower form with less would have been missed. Zero-point motion and the entropy of vibrations are left out.", "An element's sites are numbered in the order in which the structure lists them."], "values": {"replaces": "Si", "heat_of_solution_from_its_element_eV": 0.08, "chemical_potential_of_the_replaced_atom_for_that_heat_from_its_element_eV": -0.65, "heat_of_solution_at_saturation_eV": 0.31, "change_of_volume_Å3_per_solute_atom": 5.8}, "structure": {"cell": {"a": 3.067, "c": 17.68}, "sites": [["Ti", "2a", 0, 0, 0], ["Ti", "4f", "1/3", "2/3", 0.1349], ["Si", "2b", 0, 0, 0.25], ["C", "4f", "1/3", "2/3", 0.5725]], "relaxed_in": "r²SCAN", "starting_structure": "a measured one from the Crystallography Open Database"}, "ground_state": {"method": "r²SCAN", "program": "dft", "energy_above_hull_meV_per_atom": 0, "magnetic_order": "none"}, "notes_on_the_results": {"notes": ["Its heat of solution on Si is 0.08 eV, counted from fcc Au (space group Fm-3m). That is for the growth of the host that favours the solute most, with a chemical potential, counted from the element at 0 K, of −0.65 eV for Si, in equilibrium with solid Ti₆C₅ from Alexandria and solid Ti₅Si₃C from the Materials Project. It would be 2.91 eV on Ti2, 5.04 eV on C and 6.09 eV on Ti1, in the growth that favours each. At saturation the heat on Si is 0.31 eV, with chemical potentials, counted from the elements at 0 K, of −0.24 eV for Au and −0.65 eV for Si, in equilibrium with solid TiAu₂ from the Materials Project, solid Ti₆C₅ from Alexandria and solid Ti₅Si₃C from the Materials Project. The higher that is, the less dissolves.", "Relaxing moves the nearest atoms: 6 Ti by 0.06 Å outwards on average; 6 Si by 0.10 Å inwards on average. By the cell's stress and the host's bulk modulus, each atom of Au would swell the crystal by 5.8 Å³, or 48% of a mean atom's volume. For the fixed cell's strain, 0.01 eV has been taken off its energy there. No moment was put on the solute."]}, "run_times": {"this_property": ["Choice of a supercell: 1 s on 16 vCPUs (Intel Xeon).", "r²SCAN single point, 11 runs: from 6 s (12 atoms, 1,764 k-points) to 3.9 min (108 atoms, 196 k-points) on 16 vCPUs, summing to 21 min.", "r²SCAN relaxation in a fixed cell, 8 runs (108 atoms, 18 k-points): from 42 s (4 steps) to 3.3 min (7 steps) on 16 vCPUs, summing to 13 min.", "Together these used 9.0 vCPU-hours.", "Its runs, timed or not, include those on the perfect crystal, but not any shared ones behind its elements' energies and its competing phases."]}}